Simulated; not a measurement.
{"reaction": "[Cu(NO₃)(H₂O)₃] + NO₃⁻ ⇌ [Cu(NO₃)₂(H₂O)₂]⁻ + H₂O", "what": "Binding of NO₃⁻, to give Cu(I) with 2 × nitrate, at a net charge of −1", "ligand": {"name": "nitrate", "as_a_neutral_molecule": "HNO₃", "SMILES_without_its_movable_protons,_and_with_its_donors_numbered": "[O-:1][N+]([O-:2])=[O:3]"}, "about": "An equilibrium in water at 25 °C and infinite dilution, of the sort that decides what wet etches, cleans and polishes dissolve and keep in solution. A complex here has one central atom, and is given in its lowest form found, with whatever number of bound waters that has. Ions and ligands are crossed to fill series, so many of these species would really precipitate, polymerise or react further, or form too slowly to be seen, and none of that is considered.", "series": ["Binding of NO₃⁻, to give M(I) with 2 × nitrate, at a net charge of −1", "Binding of L, with a charge of −1, to give Cu(I) with 2 × L, at a net charge of −1", "Binding of NO₃⁻, to give Cu(I) with n × nitrate, at a net charge of +1 − n"], "method": {"solvent": "There are two models of the water, both inside a continuum. The fuller one gives each solute 12 explicit outer waters, beyond any that are bound to its centre. The other has no outer waters. The continuum has no hydrogen bonds, and hydrates small or highly charged ions too weakly, so without outer waters a reaction that neutralises charge is often too favourable by many powers of ten.", "structures": "The learned potential OrbMol-v2, with a cheap continuum and corrections from DFT, searched the number of bound waters, the donors, the protons' places, the shape and the conformation. The lowest forms were then relaxed in B3LYP-D4 by PySCF, in C-PCM water with SMD's radii, with def2-SVP on H to F, def2-TZVP on heavier atoms (less the main groups' f functions), and diffuse functions on N, chalcogens and halogens. They were ranked by their free energy in ωB97M-V, the main method, less 8 kJ/mol for each bound water, which is our estimate of its gain from outer waters. The lowest was given outer waters, as were any close second and any likely form with one or two more bound waters, which may last only among outer ones. The lowest of those was then taken, by that method and the potential's vibrations, or by DFT's own where those were in doubt. It's used in every method. The model with no outer waters uses the form from which that cluster was begun, which needn't be its own lowest. Except under its clusters, a species is described below as it is with no outer waters.", "outer_waters": "The learned potential searched about 250 arrangements of the outer waters on that form, and B3LYP-D4 relaxed the whole of the likeliest cluster in which the solute keeps its protons and ligands. Its vibrations are from one-sided differences of DFT's forces, less the potential's estimate of their anharmonic error. A solute X has the chemical potential of X(H₂O)₁₂, less that of (H₂O)₁₂ at a twelfth of the liquid's concentration. One minimum so stands for the liquid's many arrangements. Bound waters may come off as it relaxes, which leaves more than 12 outer ones, and those further ones are subtracted at water's own chemical potential. The solute's conformation isn't searched again among the waters, so it may keep an inner hydrogen bond that they would really open. A free ligand, or an ion with only water's ligands, usually has the mean of two or three independent searches. Any CCSD(T) value with outer waters is ωB97M-V's, plus what CCSD(T) changes in the reaction without them, in which each proton is for this counted as H₃O⁺ less H₂O. There is none if a species has another form among the waters.", "free_energies": "All methods share the terms for nuclear motion: a rigid rotor with B3LYP-D4's unscaled harmonic vibrations, from differences of its forces, with Grimme's free-rotor entropy for modes under about 100 cm⁻¹. Small imaginary wavenumbers, which waters' nearly free turns often give, count as real. The terms include the spin's multiplicity and the symmetry number, which for a complex and its clusters is that of its donors on the nearest ideal polyhedron, halved if it's chiral and its ligand isn't. A linear complex has the whole molecule's, if that is larger. Other forms, conformers and orbital degeneracy aren't counted. Solutes are at 1 mol/L, and water is the pure liquid.", "energies": "Final energies are single points by PySCF, in the def2-TZVPD basis with density fitting, in SMD's continuum of water at 25 °C, with SMD18's radii for Br and I and at least 2 Å for each metal. Elements past Kr have def2's scalar-relativistic core potentials, and there is no other relativity, no spin–orbit coupling and no counterpoise correction. The second continuum is C-PCM, with 1.2 times the van der Waals radii (1.32 Å for H, and at least 2.4 Å for metals) and no surface tensions. The values in a vacuum are on the same structures. There most ions with two or more negative charges don't bind their last electrons, which only the basis holds in. CCSD(T) is a composite estimate of its basis limit in a vacuum, with ωB97M-V's solvation energy added: Hartree–Fock in quadruple zeta, MP2's correlation extrapolated from triple and quadruple zeta (both by PySCF), and Psi4's DLPNO-CCSD(T) less its local MP2 in triple zeta, with its normal cut-offs, but for a tight one on pairs and looser ones on triples. The bases are jun-cc-pV(n+d)Z for H, B to F and Al to Cl, cc-pwCVnZ for the d block, and aug-cc-pwCVnZ less its highest diffuse shell for the heavier p block, with core potentials from Cu on. The d block's outer cores and the heavier p block's d shells are correlated, and other cores are frozen. On 14 small reactions of ours, the local approximation was 0.014 eV (0.6% of their mean size) from canonical CCSD(T) on average, and at most 0.04 eV (3%), and bound every complex a little too weakly.", "water": "With outer waters, a water molecule's chemical potential is the step from (H₂O)₁₂ to (H₂O)₁₃, by the means of about 16 searches of each. Without them, it's that of one molecule in the continuum, at 55.34 mol/L.", "properties": "Charges, spins and Wiberg's bond orders are of ωB97M-V's orbitals in SMD, in intrinsic atomic orbitals that are built on the free atoms' Hartree–Fock orbitals. The frontier levels are that calculation's too, where the lowest empty one is often a diffuse state, and the dipole is about the centre of mass.", "tests": "Of 464 species that were searched again with twice the starts, 13 came out over 14 kJ/mol lower with outer waters, which is 2.5 powers of ten in a constant, and 13 as much higher. The largest fall was 25 kJ/mol. Of 925 searches of outer waters on ions that had several, 1 ended over 25 kJ/mol above their middle one, or the lower of two. Such a stray is left out, but wouldn't be noticed in a complex with a ligand, which nearly always has only one. In 189 reactions with no outer waters, ωB97M-V/def2-QZVPPD was 2.9 kJ/mol from the main method on average (4.2% of their free energies' mean size). In 189 reactions with no outer waters, ωB97M-V by Psi4 was 0.9 kJ/mol from the main method on average (1.3% of their free energies' mean size).", "runs": "The runs below include those on rival forms, whose warnings needn't apply to the forms that are used."}, "results": [{"model": "with 12 outer waters", "equation": "[Cu(NO₃)(H₂O)₃] + NO₃⁻ ⇌ [Cu(NO₃)₂(H₂O)₂]⁻ + H₂O", "known_error": "Against 553 binding constants that were measured, or follow from measured constants, ωB97M-V's values with 12 outer waters were 2.5 powers of ten off on average (50% of their mean size), with a mean error of +1.8. The other methods' average misses were: PBE0-D3(BJ) 3.3, r²SCAN-D4 2.9, CCSD(T) 2.5 (on 131). Between like-charged cases that differ only in the ion or the ligand, the 2741 changes were off by 67% of their measured mean size, and 92% of the 1754 of a power of ten or more had the right sign. Within one oxidation state, the 2708 changes were off by 67% of their measured mean size, and 92% of the 1736 of a power of ten or more had the right sign. The check of ωB97M-V, whose marks were 2 powers of ten, 50% and 85%, was missed. For the 270 with a ligand that we class, like this one, as binding by one donor, the mean error was +0.3, with a standard deviation of 1.9. For the 16 with this case's charges, the mean error was −0.1, with a standard deviation of 2.0. For the 5 with this ion, the mean error was −1.1, with a standard deviation of 1.3. For the 27 with this ligand, the mean error was +0.6, with a standard deviation of 1.5.", "scatter": "Independent searches of one solute's outer waters scatter by about 6 kJ/mol, which here is a standard deviation of about 1.5 in the value.", "log₁₀ K of binding": {"ωB97M-V": 0.2, "PBE0-D3(BJ)": 0.6, "r²SCAN-D4": 0.0, "CCSD(T)": 0.3}, "agreement": "The 4 methods agree in sign, and span 0.6. They share the structures and the model of the water, whose errors aren't in that spread."}, {"model": "with no outer waters", "equation": "[Cu(NO₃)(H₂O)₃] + NO₃⁻ ⇌ [Cu(NO₃)₂(H₂O)₂]⁻ + H₂O", "known_error": "Against 553 binding constants that were measured, or follow from measured constants, ωB97M-V's values with no outer waters were 9.3 powers of ten off on average (185% of their mean size), with a mean error of +9.3. The other methods' average misses were: PBE0-D3(BJ) 10.0, r²SCAN-D4 10.1, LC-ωPBE-D3(BJ) 10.4, CCSD(T) 9.1 (on 188). Between like-charged cases that differ only in the ion or the ligand, the 2741 changes were off by 121% of their measured mean size, and 93% of the 1754 of a power of ten or more had the right sign. Within one oxidation state, the 2708 changes were off by 120% of their measured mean size, and 93% of the 1736 of a power of ten or more had the right sign. The check of ωB97M-V, whose marks were 2 powers of ten, 50% and 85%, was missed. For the 270 with a ligand that we class, like this one, as binding by one donor, the mean error was +6.9, with a standard deviation of 5.1. For the 16 with this case's charges, the mean error was +8.7, with a standard deviation of 4.2. For the 5 with this ion, the mean error was +1.9, with a standard deviation of 2.8. For the 27 with this ligand, the mean error was +2.0, with a standard deviation of 1.7.", "log₁₀ K of binding": {"ωB97M-V": 0.0, "PBE0-D3(BJ)": 0.3, "r²SCAN-D4": 1.7, "LC-ωPBE-D3(BJ)": -0.3, "CCSD(T)": 0.1}, "agreement": "The 5 methods differ in sign, and span 2.0. They share the structures and the model of the water, whose errors aren't in that spread.", "in_another_continuum": {"ωB97M-V in C-PCM": 0.9}}], "free_energy's_parts_kJ_per_mol": {"ωB97M-V energy in a vacuum": -160.0, "ωB97M-V SMD solvation": 141.9, "B3LYP-D4 nuclear motion, with spin and symmetry": 18.1, "total with no outer waters": -0.1, "ωB97M-V change to the model with outer waters": -0.9, "total with 12 outer waters": -1.0}, "species": [{"species": "[Cu(NO₃)(H₂O)₃]", "spin": "singlet", "coordination_number": 4, "shape": "tetrahedral", "bonds_to_the_centre": [{"donor": "O of NO₃", "B3LYP-D4_lengths_Å": [2.151], "ωB97M-V_bond_orders": [0.11]}, {"donor": "H₂O", "B3LYP-D4_lengths_Å": [2.111, 2.143, 2.151], "ωB97M-V_bond_orders": [0.12, 0.11, 0.1]}], "ωB97M-V_charges_e": {"Cu": 0.75, "NO₃": -0.88, "H₂O, on average": 0.04}, "most_positive_proton": {"on": "O", "ωB97M-V_charge_e": 0.431, "B3LYP-D4_bond_length_Å": 0.971}, "ωB97M-V_levels_eV": {"highest filled": -8.415, "lowest empty": 0.488}, "ωB97M-V_dipole_D": 15.26, "ωB97M-V_SMD_solvation_energy_kJ_per_mol": -131.6, "CCSD_T1_diagnostic": 0.016, "B3LYP-D4_zero_point_energy_kJ_per_mol": 228.2, "symmetry_number": 3, "searched": {"relaxations by the learned potential": 528, "constitutions ranked by DFT": 28, "forms that DFT began to relax": 15}, "other_forms": [{"form": "[Cu(NO₃)(H₂O)₂]", "spin": "singlet", "shape": "T-shaped", "donors": {"O of NO₃": 1, "H₂O": 2}, "free_energy_above_it_with_no_outer_waters_kJ_per_mol": {"ωB97M-V": -3.5, "PBE0-D3(BJ)": -4.0, "r²SCAN-D4": -3.6, "LC-ωPBE-D3(BJ)": -6.5}}, {"form": "[Cu(NO₃)(H₂O)]", "spin": "singlet", "shape": "linear", "donors": {"O of NO₃": 1, "H₂O": 1}, "free_energy_above_it_with_no_outer_waters_kJ_per_mol": {"ωB97M-V": -9.6, "PBE0-D3(BJ)": -10.6, "r²SCAN-D4": -7.1, "LC-ωPBE-D3(BJ)": -15.9}}], "forms_compared_with_outer_waters": {"about": "Each is from its own search, and as DFT left it. Their free energies are by ωB97M-V and the learned potential's vibrations, and are unsure by about 10 kJ/mol. ", "forms": [{"form": "[Cu(NO₃)(H₂O)₃]", "spin": "singlet", "shape": "tetrahedral", "donors": {"O of NO₃": 1, "H₂O": 3}, "free_energy_kJ_per_mol": 0}, {"form": "[Cu(NO₃)(H₂O)]", "spin": "singlet", "shape": "linear", "donors": {"O of NO₃": 1, "H₂O": 1}, "free_energy_kJ_per_mol": 8}]}, "its_clusters_with_outer_waters": [{"hydrogen_bonds_given_to_the_outer_waters": 6, "hydrogen_bonds_taken_from_them": 6, "ωB97M-V_charge_on_them_e": 0.1, "B3LYP-D4_bonds_to_the_centre_Å": {"O of NO₃": [2.007], "H₂O": [2.067, 2.231, 2.331]}, "ωB97M-V_chemical_potential_less_that_with_no_outer_waters_kJ_per_mol": -0.7}]}, {"species": "NO₃⁻", "spin": "singlet", "ωB97M-V_most_negative_donor's_charge_e": -0.6, "ωB97M-V_levels_eV": {"highest filled": -9.76, "lowest empty": 1.329}, "ωB97M-V_dipole_D": 0.0, "ωB97M-V_SMD_solvation_energy_kJ_per_mol": -255.6, "CCSD_T1_diagnostic": 0.0188, "B3LYP-D4_zero_point_energy_kJ_per_mol": 36.6, "symmetry_number": 6, "searched": {"relaxations by the learned potential": 132, "constitutions ranked by DFT": 1, "forms that DFT began to relax": 1}, "its_clusters_with_outer_waters": [{"hydrogen_bonds_given_to_the_outer_waters": 0, "hydrogen_bonds_taken_from_them": 5, "ωB97M-V_charge_on_them_e": -0.22, "ωB97M-V_chemical_potential_less_that_with_no_outer_waters_kJ_per_mol": 8.0}, {"hydrogen_bonds_given_to_the_outer_waters": 0, "hydrogen_bonds_taken_from_them": 5, "ωB97M-V_charge_on_them_e": -0.22, "ωB97M-V_chemical_potential_less_that_with_no_outer_waters_kJ_per_mol": 6.3}, {"hydrogen_bonds_given_to_the_outer_waters": 0, "hydrogen_bonds_taken_from_them": 6, "ωB97M-V_charge_on_them_e": -0.24, "ωB97M-V_chemical_potential_less_that_with_no_outer_waters_kJ_per_mol": 8.5}]}, {"species": "[Cu(NO₃)₂(H₂O)₂]⁻", "spin": "singlet", "coordination_number": 4, "shape": "tetrahedral", "bonds_to_the_centre": [{"donor": "O of NO₃", "B3LYP-D4_lengths_Å": [2.113, 2.114], "ωB97M-V_bond_orders": [0.12, 0.12]}, {"donor": "H₂O", "B3LYP-D4_lengths_Å": [2.145, 2.145], "ωB97M-V_bond_orders": [0.1, 0.1]}], "ωB97M-V_charges_e": {"Cu": 0.75, "NO₃, on average": -0.87, "H₂O, on average": 0.0}, "most_positive_proton": {"on": "O", "ωB97M-V_charge_e": 0.422, "B3LYP-D4_bond_length_Å": 0.97}, "ωB97M-V_levels_eV": {"highest filled": -8.365, "lowest empty": 0.667}, "ωB97M-V_dipole_D": 5.06, "ωB97M-V_SMD_solvation_energy_kJ_per_mol": -214.5, "CCSD_T1_diagnostic": 0.0174, "B3LYP-D4_zero_point_energy_kJ_per_mol": 208.3, "symmetry_number": 2, "searched": {"relaxations by the learned potential": 792, "constitutions ranked by DFT": 22, "forms that DFT began to relax": 14}, "other_forms": [{"form": "[Cu(NO₃)₂(H₂O)]⁻", "spin": "singlet", "shape": "T-shaped", "donors": {"O of NO₃": 2, "H₂O": 1}, "free_energy_above_it_with_no_outer_waters_kJ_per_mol": {"ωB97M-V": -6.3, "PBE0-D3(BJ)": -6.4, "r²SCAN-D4": -3.8, "LC-ωPBE-D3(BJ)": -10.5}}, {"form": "[Cu(NO₃)₂]⁻", "spin": "singlet", "shape": "linear", "donors": {"O of NO₃": 2}, "free_energy_above_it_with_no_outer_waters_kJ_per_mol": {"ωB97M-V": -13.1, "PBE0-D3(BJ)": -13.1, "r²SCAN-D4": -8.6, "LC-ωPBE-D3(BJ)": -20.4}}], "B3LYP-D4_harmonic_wavenumbers_cm⁻¹": "8i 11 18 33 41 52 63 77 104 181 183 190 197 261 264 332 337 463 470 705 712 748 748 760 768 816 816 1099 1100 1329 1339 1419 1421 1578 1579 3496 3500 3806 3807", "B3LYP-D4_atoms_Å": "Cu 0.000 0.000 0.000; O 1.155 0.787 -1.587; N 2.031 1.697 -1.506; O 2.295 2.220 -0.399; O 2.622 2.062 -2.534; O 0.240 -2.084 0.259; N -0.666 -2.964 0.194; O -0.368 -4.155 0.370; O -1.851 -2.632 -0.045; O -2.120 0.089 -0.320; O 0.758 1.177 1.625; H -2.356 0.368 -1.219; H 1.429 1.647 1.080; H 1.263 0.653 2.266; H -2.247 -0.887 -0.304", "forms_compared_with_outer_waters": {"about": "Each is from its own search, and as DFT left it. Their free energies are by ωB97M-V and the learned potential's vibrations, and are unsure by about 10 kJ/mol. ", "forms": [{"form": "[Cu(NO₃)₂(H₂O)₂]⁻", "spin": "singlet", "shape": "tetrahedral", "donors": {"O of NO₃": 2, "H₂O": 2}, "free_energy_kJ_per_mol": 0}, {"form": "[Cu(NO₃)₂(H₂O)]⁻", "spin": "singlet", "shape": "trigonal planar", "donors": {"O of NO₃": 2, "H₂O": 1}, "free_energy_kJ_per_mol": 8}]}, "its_clusters_with_outer_waters": [{"hydrogen_bonds_given_to_the_outer_waters": 2, "hydrogen_bonds_taken_from_them": 9, "ωB97M-V_charge_on_them_e": -0.22, "B3LYP-D4_bonds_to_the_centre_Å": {"O of NO₃": [2.153, 2.313], "H₂O": [2.072, 2.073]}, "ωB97M-V_chemical_potential_less_that_with_no_outer_waters_kJ_per_mol": -3.0}], "the_first_cluster's_B3LYP-D4_atoms_Å": "Cu 0.000 0.000 0.000; O 1.530 0.375 -1.467; N 2.615 0.967 -1.198; O 3.017 1.026 -0.018; O 3.267 1.482 -2.123; O 0.475 -2.256 -0.196; N 0.258 -2.682 -1.368; O 1.200 -3.051 -2.084; O -0.920 -2.708 -1.793; O -1.982 -0.377 -0.474; O 0.511 1.460 1.378; H -2.220 0.377 -1.083; H 1.481 1.530 1.353; H 0.250 1.182 2.299; H -1.966 -1.193 -1.010; O -0.208 0.999 -3.636; H -0.513 0.106 -3.923; H 0.501 0.820 -2.987; O 2.805 -1.573 1.261; H 2.078 -1.924 0.707; H 2.872 -0.638 0.984; O -0.351 0.435 3.656; H -0.312 0.877 4.517; H 0.230 -0.375 3.720; O 5.706 2.755 -1.368; H 5.783 2.684 -0.405; H 4.860 2.306 -1.576; O -2.568 -0.709 2.295; H -2.448 -0.489 1.348; H -1.876 -0.202 2.771; O 1.104 -1.817 3.526; H 1.770 -1.682 2.814; H 0.386 -2.332 3.085; O -2.213 1.823 -1.973; H -1.497 1.584 -2.619; H -1.777 2.420 -1.316; O -4.383 2.989 -3.203; H -5.154 2.505 -2.873; H -3.611 2.565 -2.754; O -0.995 -3.014 2.134; H -1.632 -2.267 2.226; H -0.594 -2.864 1.255; O 3.928 -2.319 -1.397; H 3.012 -2.558 -1.635; H 3.855 -2.078 -0.456; O -0.923 3.376 -0.081; H -1.531 3.851 0.505; H -0.426 2.764 0.508; O -1.155 -1.505 -4.352; H -0.583 -1.957 -4.990; H -1.073 -2.030 -3.529"}], "run_times": ["a search by a learned potential (OrbMol-v2, with a cheap continuum), with single points by B3LYP-D4 in C-PCM water in PySCF, 3 runs (3 to 11 atoms): 18 to 163 s each on 8 vCPUs (AMD EPYC).", "relaxation of the likeliest forms by B3LYP-D4 in C-PCM water, in PySCF, 5 runs (11 to 17 atoms): 78 to 741 s each on 8 vCPUs (AMD EPYC, Intel Xeon).", "a search by a learned potential (OrbMol-v2, with a cheap continuum), with single points and forces by B3LYP-D4 in C-PCM water in PySCF, 2 runs (11 to 17 atoms): 244 to 265 s each on 8 vCPUs (AMD EPYC, Intel Xeon).", "relaxation of the likeliest forms by B3LYP-D4 in C-PCM water, in PySCF, 2 runs (3 to 4 atoms): 17 to 21 s each on 4 vCPUs (AMD EPYC).", "vibrations by B3LYP-D4 in C-PCM water, in PySCF, 5 runs (3 to 11 atoms): 5 to 289 s each on 4 vCPUs (AMD EPYC, Intel Xeon).", "def2-TZVPD single points in PySCF, in four functionals in SMD water, and in ωB97M-V also in C-PCM and a vacuum, 13 runs (3 to 15 atoms): 11 to 714 s each on 4 vCPUs (AMD EPYC, Intel Xeon).", "vibrations by B3LYP-D4 in C-PCM water, in PySCF, 3 runs (12 to 15 atoms): 148 to 259 s each on 16 vCPUs (AMD EPYC).", "a search of outer waters by a learned potential (OrbMol-v2, with a cheap continuum), 7 runs (40 to 51 atoms): 620 to 1,004 s each on 32 vCPUs (AMD EPYC).", "relaxation with outer waters by B3LYP-D4 in C-PCM water, in PySCF, 7 runs (40 to 51 atoms): 320 to 1,206 s each on 16 vCPUs (AMD EPYC, Intel Xeon).", "def2-TZVPD single points in PySCF, in three functionals in SMD water, 3 runs (44 to 50 atoms): 980 to 1,824 s each on 16 vCPUs (AMD EPYC, Intel Xeon).", "vibrations with outer waters by B3LYP-D4 in C-PCM water, in PySCF, 7 runs (40 to 51 atoms): 1,091 to 2,582 s each on 32 vCPUs (AMD EPYC, Intel Xeon).", "def2-TZVPD single points in PySCF, in three functionals in SMD water, 3 runs (40 atoms): 1,095 to 1,129 s each on 8 vCPUs (Intel Xeon).", "a search by a learned potential (OrbMol-v2, with a cheap continuum), with single points by B3LYP-D4 in C-PCM water in PySCF (15 atoms): 173 s on 16 vCPUs (AMD EPYC).", "a search by a learned potential (OrbMol-v2, with a cheap continuum), with single points and forces by B3LYP-D4 in C-PCM water in PySCF, 2 runs (15 to 18 atoms): 203 to 303 s each on 16 vCPUs (AMD EPYC).", "def2-TZVPD single points in PySCF, in three functionals in SMD water (51 atoms): 928 s on 32 vCPUs (AMD EPYC)."]}